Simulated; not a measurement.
{"material": "amorphous Si₈₉Ti₁₁ oxide", "family": "silicate glasses and oxynitrides", "design": {"base": "Si", "second": "Ti", "second_percent": 11, "third": null, "third_percent": 0, "fourth": null, "fourth_percent": 0, "nitrogen": 0}, "nominal_atomic_percent": {"O": 66.67, "Si": 29.67, "Ti": 3.67}, "method": "The learned potential PET-MAD-S 1.6 cooled 6 melts of about 100 atoms (starting temperature 4400 to 4500 K) at 96 to 99 K/ps, with its pressure corrected to DFT's, to 45% of their starting temperature, and then to 300 K in a few ps. r²SCAN+rVV10 then relaxed each glass's atoms and volume at 0 K. Springs kept the hot anions from pairing. So fast a quench leaves more disorder than a real glass has, and the composition may really crystallise or unmix. VASP then calculated the cells in r²SCAN+rVV10 at one k-point, without spin. A cell counts as relaxed if no force is over 0.15 eV/Å. A learned potential proposes how the ions follow a strain or a field, and directions in which it slides are pinned. That can leave one cell's modulus a fifth too high. The moduli are Voigt's averages, an upper bound. Neighbours are counted within 1.32 times the cation's usual distance to its three nearest anions, and their means are over the cations. The mean bond length averages each kind of bond's median. The formation energy is from the elements' crystals and molecules, whose runs had their own cutoff and k-meshes, with no correction. The electrons' responses are plain r²SCAN's. The spectrum is of independent electrons on a finer mesh, with the empty bands raised by HSE06's shift. Tauc's line is fitted where α is 30,000 to 100,000 per cm, and no gap is given where it ends well below the cells' lowest transitions. The index is at 633 nm, from ε∞ in a finite field, with that spectrum's dispersion.", "check_against_measurements": {"summary": "Against measurements on dense films and bulk glasses of oxides and oxynitrides, this method's mean error, and its root-mean-square error in a change, were: density 1% low and 5% (45 cases); Young's modulus 18% low and 21% (29 cases); index 1% high and 3% (34 cases); dielectric constant κ 3% low and 37% (76 cases); Tauc gap 13% low and 23% (31 cases, and 1 with no value). Over amorphous materials of all sorts, they were 1% high and 2% for 50 bond lengths, and 1% high and 13% for 53 coordination numbers. No formation energy or thermal conductivity was compared.", "properties": {"density": {"bar": "met", "least_change_taken_as_resolved": "12%"}, "Young's modulus": {"bar": "missed, with an error in a change of 21% (23% among films), against a bar of 11% and 64% for predicting no change", "least_change_taken_as_resolved": "26%"}, "refractive index": {"bar": "missed, with an error in a change of 4.1% among films, against a bar of 3.5% and 19% for predicting no change", "least_change_taken_as_resolved": "7%"}, "dielectric constant κ": {"bar": "missed, with an error in a change of 37% (45% among films), against a bar of 15% and 90% for predicting no change", "least_change_taken_as_resolved": "57%"}, "Tauc gap": {"bar": "missed, with an error in a change of 23%, against a bar of 9% and 39% for predicting no change", "least_change_taken_as_resolved": "26%"}, "mean bond length": {"bar": "missed, with an error in a change of 2.7% among films, against a bar of 2% and 22% for predicting no change", "least_change_taken_as_resolved": "4%"}, "mean coordination number": {"bar": "missed, with an error in a change of 13% (15% among films), against a bar of 10% and 69% for predicting no change", "least_change_taken_as_resolved": "17%"}}}, "density_g_per_cm3": {"mean": 2.386, "standard_error": 0.018, "cells": 6}, "youngs_modulus_gpa": {"mean": 63.585, "standard_error": 2.551, "cells": 6}, "refractive_index": {"mean": 1.539, "standard_error": 0.003, "cells": 4}, "static_dielectric_constant": {"mean": 4.398, "standard_error": 0.07, "cells": 4}, "tauc_gap_ev": {"mean": 5.288, "standard_error": 0.26, "cells": 4}, "mean_coordination": {"mean": 4.025, "standard_error": 0.02, "cells": 6}, "mean_bond_length_angstrom": {"mean": 1.645, "standard_error": 0.002, "cells": 6}, "formation_energy_ev_per_atom": {"mean": -2.981, "standard_error": 0.007, "cells": 6}, "reuss_lower_bound_on_youngs_modulus_gpa": 55.431, "neighbours": {"O": {"Si": {"number": 1.782, "median_distance_angstrom": 1.622}, "Ti": {"number": 0.23, "median_distance_angstrom": 1.82}}, "Si": {"O": {"number": 4.006, "median_distance_angstrom": 1.622}}, "Ti": {"O": {"number": 4.182, "median_distance_angstrom": 1.82}}}, "spectrum": {"note": "Near and below the gap it includes the defect states that so fast a quench leaves.", "photon_energy_ev": [4.3, 4.8, 5.3, 5.8, 6.3, 6.8, 7.3, 7.8, 8.3], "epsilon_2": [0.001, 0.003, 0.048, 0.293, 0.622, 0.752, 0.692, 0.733, 0.745]}, "notes_on_the_results": {"remarks": ["HSE06's highest filled and lowest empty levels at Γ, which may be a defect's, lie 4.06, 5.36, 5.48, 5.16 eV apart in the cells. It puts the six levels on each side of the gap 1.35 eV further apart, on average, than r²SCAN does.", "Tauc's line is fitted to the cells' mean r²SCAN spectrum of independent electrons, raised by that much, where α is 30,000 to 100,000 cm⁻¹. α first reaches 10,000 cm⁻¹ at 5.35 eV and 100,000 cm⁻¹ at 6.05 eV.", "The cells' own indices are 1.545, 1.540, 1.531, 1.539, and those cells' mean density is 2.365 g/cm³."]}, "run_times": ["melt and quench on the learned potential PET-MAD-S 1.6 (with VASP's single points, to correct its pressure), 4 runs (99 to 102 atoms): 4,987 to 5,962 s each on 4 vCPUs (AMD EPYC).", "r²SCAN+rVV10 relaxation in VASP, 6 runs (99 to 102 atoms): 333 to 955 s each on 16 vCPUs (AMD EPYC, Intel Xeon).", "r²SCAN response to a field in VASP, 4 runs (99 to 102 atoms): 738 to 2,007 s each on 16 vCPUs (AMD EPYC, Intel Xeon).", "r²SCAN response to a field in VASP (again, by damped steps, as the Born charges had missed their sum rule), 2 runs (99 to 102 atoms): 1,558 to 2,524 s each on 16 vCPUs (AMD EPYC).", "r²SCAN+rVV10 force constants in VASP, 4 runs (99 to 102 atoms): 476 to 760 s each on 16 vCPUs (AMD EPYC, Intel Xeon).", "r²SCAN+rVV10 elastic constants in VASP, 6 runs (99 to 102 atoms): 838 to 1,487 s each on 16 vCPUs (AMD EPYC, Intel Xeon).", "HSE06 levels in VASP, 4 runs (99 to 102 atoms): 134 to 180 s each on 16 vCPUs (AMD EPYC, Intel Xeon).", "r²SCAN optical spectrum in VASP, 4 runs (99 to 102 atoms): 474 to 661 s each on 16 vCPUs (AMD EPYC, Intel Xeon).", "melt and quench on the learned potential PET-MAD-S 1.6, 2 runs (99 atoms): 7,281 to 7,884 s each on 4 vCPUs (AMD EPYC)."]}